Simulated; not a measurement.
{"series": "Wet etching of GeH₂(SiH₃)–H, with 3 further water molecules", "what_changes": "the etchant", "about": "These values are gathered from the members' own records, and the series may have further members that aren't given here. A pair of members is compared in the methods that have both. The methods disagree on it if two put it in opposite orders, each by more than any stated margin, and it's otherwise too close to tell if one is within that margin. Signs are counted likewise. A percentage is null where the mean size is within the margin. Agreement between methods doesn't show that they're right.", "quantities": [{"quantity": "the free-energy barrier at 25 °C, in kJ/mol, as the largest rise from the separate reactants, their complex or an intermediate", "methods_and_checks": ["Each cluster is a free molecule, whose name gives the bond that breaks after a dash, or as atoms 1 and 2 of its SMILES, and one step's rate isn't a film's etch rate. The functionals' values are def2-TZVPD single points by PySCF 2.15.1, in SMD water unless another continuum is named, on B3LYP-D4's structures, which a learned potential proposed, and with B3LYP-D4's vibrations. Any CCSD(T) is Psi4 1.11's DLPNO, with MP2's correction to the basis limit and ωB97M-V's solvation. The separate reactants are the cluster alone, and the etchant with its waters, each at 1 mol/L but for water, which is pure. Every method's barrier is along the path whose top is the lowest found by ωB97M-V, though it may start from a minimum beside that path, and every method's highest free energy is on that same path, which needn't be the lowest by the other methods. These calculations missed their check against measurements. ωB97M-V's barriers are 13 kJ/mol (17%) off on average for molecules in water, and order 49 of 53 clearly different pairs rightly, but its differences are about as far off as the measured ones are large. Against films' etch rates it's 27 kJ/mol (30%) off for Si, Ge and their compounds, and 44 (54%) too low for metals' oxides. It orders only 24 of 35 clear pairs of films rightly, and wrongly makes nitride faster than silica in dilute HF, and Ge slower than Si in H₂O₂.", {"for": ["OH⁻", "H₃O⁺ (hydrolysis)", "water, helped by H₃PO₄", "water, helped by NH₃", "OH⁻ with N(CH₃)₄⁺"], "about": "Water's own path also runs in such a bath, so a barrier above water's doesn't mean that this etchant slows the step."}, {"for": ["HF with H₃O⁺", "F⁻ with NH₄⁺", "HF₂⁻ with NH₄⁺", "OH⁻ with N(CH₃)₄⁺", "H₂O₂ with HF, as an oxidant", "H₂O₂ with F⁻, as an oxidant", "H₂O₂ with NH₃, as an oxidant", "H₂O₂ with HCl, as an oxidant", "peracetic acid with HF, as an oxidant", "H₂SO₅, as an oxidant"], "about": "The etchant's parts start together, and the cost of bringing them together from a dilute bath is left out."}, {"for": ["H₂O₂, as an oxidant", "HO₂⁻, as an oxidant", "peracetic acid, as an oxidant", "H₂O₂ with HF, as an oxidant", "H₂O₂ with F⁻, as an oxidant", "H₂O₂ with NH₃, as an oxidant", "H₂O₂ with HCl, as an oxidant", "peracetic acid with HF, as an oxidant", "H₂SO₅, as an oxidant"], "about": "In our oxidations by peroxides, ωB97M-V is on average 14 kJ/mol (about 12% of the barrier) above CCSD(T) at 100 highest saddles whose O–O is over 1.7 Å, by up to 49, but on average level with it at 292 shorter ones. So a barrier with a long O–O is probably too high, and its choice between two mechanisms with unlike O–O lengths is unreliable."}, {"for": ["H₂O₂, as an oxidant", "HO₂⁻, as an oxidant", "peracetic acid, as an oxidant", "H₂O₂ with HF, as an oxidant", "H₂O₂ with F⁻, as an oxidant", "H₂O₂ with NH₃, as an oxidant", "H₂O₂ with HCl, as an oxidant", "peracetic acid with HF, as an oxidant", "H₂SO₅, as an oxidant", "ClO⁻, as an oxidant"], "about": "The products' complex is the lowest oxidised form that was found, which may lie further steps beyond the last saddle."}, {"for": ["ClO⁻, as an oxidant"], "about": "The search sought only the transfer of the oxidant's O, and not of its Cl, which may be much faster."}], "members": [{"member": "water", "note": "Direct.", "ωB97M-V": 188.9, "PBE0-D3(BJ)": 177.4, "r²SCAN-D4": 168.0, "LC-ωPBE-D3(BJ)": 189.5, "CCSD(T)": 210.8, "ωB97M-V in C-PCM": 200.5}, {"member": "OH⁻", "note": "Direct.", "ωB97M-V": 120.5, "PBE0-D3(BJ)": 121.8, "r²SCAN-D4": 119.2, "LC-ωPBE-D3(BJ)": 127.3, "CCSD(T)": 132.9}, {"member": "H₃O⁺ (hydrolysis)", "note": "Direct.", "ωB97M-V": 147.9, "PBE0-D3(BJ)": 143.4, "r²SCAN-D4": 135.5, "LC-ωPBE-D3(BJ)": 154.2, "CCSD(T)": 157.5, "ωB97M-V in C-PCM": 148.7}, {"member": "HF", "note": "Direct.", "ωB97M-V": 146.3, "PBE0-D3(BJ)": 141.8, "r²SCAN-D4": 130.1, "LC-ωPBE-D3(BJ)": 149.0, "CCSD(T)": 167.0, "ωB97M-V in C-PCM": 155.1}, {"member": "F⁻", "note": "Direct.", "ωB97M-V": 169.9, "PBE0-D3(BJ)": 161.8, "r²SCAN-D4": 151.9, "LC-ωPBE-D3(BJ)": 174.5, "CCSD(T)": 186.1, "ωB97M-V in C-PCM": 166.2}, {"member": "HF₂⁻", "note": "Direct.", "ωB97M-V": 139.3, "PBE0-D3(BJ)": 134.3, "r²SCAN-D4": 123.6, "LC-ωPBE-D3(BJ)": 145.9, "CCSD(T)": 159.9, "ωB97M-V in C-PCM": 137.3}, {"member": "HF with H₃O⁺", "note": "Direct. Its zero leaves out the coming together of HF and H₃O⁺ from a dilute bath, whose free energy is +21 kJ/mol by ωB97M-V at 1 mol/L, from three waters round each.", "ωB97M-V": 135.1, "PBE0-D3(BJ)": 130.8, "r²SCAN-D4": 122.2, "LC-ωPBE-D3(BJ)": 138.5, "CCSD(T)": 148.9, "ωB97M-V in C-PCM": 142.9}, {"member": "F⁻ with NH₄⁺", "note": "Direct. Its zero leaves out the coming together of F⁻ and NH₄⁺ from a dilute bath, whose free energy is −6 kJ/mol by ωB97M-V at 1 mol/L, from three waters round each.", "ωB97M-V": 156.2, "PBE0-D3(BJ)": 148.7, "r²SCAN-D4": 139.9, "LC-ωPBE-D3(BJ)": 164.8, "CCSD(T)": 170.0, "ωB97M-V in C-PCM": 152.8}, {"member": "HF₂⁻ with NH₄⁺", "note": "Direct. Its zero leaves out the coming together of HF₂⁻ and NH₄⁺ from a dilute bath, whose free energy is +11 kJ/mol by ωB97M-V at 1 mol/L, from three waters round each.", "ωB97M-V": 131.4, "PBE0-D3(BJ)": 127.4, "r²SCAN-D4": 119.7, "LC-ωPBE-D3(BJ)": 135.4, "ωB97M-V in C-PCM": 134.2}, {"member": "water, helped by H₃PO₄", "note": "Direct.", "ωB97M-V": 156.4, "PBE0-D3(BJ)": 148.6, "r²SCAN-D4": 140.7, "LC-ωPBE-D3(BJ)": 157.6, "ωB97M-V in C-PCM": 168.4}, {"member": "water, helped by NH₃", "note": "Direct.", "ωB97M-V": 146.8, "PBE0-D3(BJ)": 136.2, "r²SCAN-D4": 128.4, "LC-ωPBE-D3(BJ)": 145.2, "ωB97M-V in C-PCM": 156.2}, {"member": "OH⁻ with N(CH₃)₄⁺", "note": "Direct. Its zero leaves out the coming together of C₄H₁₂N⁺ and OH⁻ from a dilute bath, whose free energy is +6 kJ/mol by ωB97M-V at 1 mol/L, from three waters round each. Its record lists a doubt.", "ωB97M-V": 115.4, "PBE0-D3(BJ)": 118.7, "LC-ωPBE-D3(BJ)": 119.3, "ωB97M-V in C-PCM": 126.3}, {"member": "NH₂O⁻", "note": "Associative.", "ωB97M-V": 130.8, "PBE0-D3(BJ)": 125.3, "r²SCAN-D4": 116.9, "LC-ωPBE-D3(BJ)": 135.5, "CCSD(T)": 146.1, "ωB97M-V in C-PCM": 128.8}, {"member": "H₂O₂, as an oxidant", "note": "Oxidation in one step. Its record lists a doubt.", "ωB97M-V": 168.8, "PBE0-D3(BJ)": 131.5, "r²SCAN-D4": 92.1, "LC-ωPBE-D3(BJ)": 191.9, "CCSD(T)": 139.7, "ωB97M-V in C-PCM": 175.1}, {"member": "HO₂⁻, as an oxidant", "note": "Oxidation in one step. Its record lists a doubt.", "ωB97M-V": 151.1, "PBE0-D3(BJ)": 125.3, "r²SCAN-D4": 93.8, "LC-ωPBE-D3(BJ)": 176.4, "CCSD(T)": 126.7, "ωB97M-V in C-PCM": 158.6}, {"member": "peracetic acid, as an oxidant", "note": "Oxidation in one step. Its record lists a doubt.", "ωB97M-V": 133.9, "PBE0-D3(BJ)": 105.1, "r²SCAN-D4": 71.0, "LC-ωPBE-D3(BJ)": 154.2, "ωB97M-V in C-PCM": 140.7}, {"member": "H₂O₂ with HF, as an oxidant", "note": "Oxidation in one step. Its zero leaves out the coming together of HF and H₂O₂ from a dilute bath, whose free energy is +10 kJ/mol by ωB97M-V at 1 mol/L, from three waters round each. Its record lists a doubt.", "ωB97M-V": 152.7, "PBE0-D3(BJ)": 120.7, "r²SCAN-D4": 84.4, "LC-ωPBE-D3(BJ)": 171.5, "ωB97M-V in C-PCM": 161.2}, {"member": "H₂O₂ with F⁻, as an oxidant", "note": "Oxidation in one step. Its zero leaves out the coming together of F⁻ and H₂O₂ from a dilute bath, whose free energy is −6 kJ/mol by ωB97M-V at 1 mol/L, from three waters round each. Its record lists a doubt.", "ωB97M-V": 181.8, "PBE0-D3(BJ)": 147.2, "r²SCAN-D4": 105.8, "LC-ωPBE-D3(BJ)": 209.4, "ωB97M-V in C-PCM": 182.0}, {"member": "H₂O₂ with NH₃, as an oxidant", "note": "Oxidation in one step. Its zero leaves out the coming together of NH₃ and H₂O₂ from a dilute bath, whose free energy is +3 kJ/mol by ωB97M-V at 1 mol/L, from three waters round each. Its record lists a doubt.", "ωB97M-V": 159.9, "PBE0-D3(BJ)": 132.9, "r²SCAN-D4": 96.7, "LC-ωPBE-D3(BJ)": 181.5, "ωB97M-V in C-PCM": 170.5}, {"member": "H₂O₂ with HCl, as an oxidant", "note": "Oxidation in one step. Its zero leaves out the coming together of Cl⁻, H₃O⁺ and H₂O₂ from a dilute bath, whose free energy is +42 kJ/mol by ωB97M-V at 1 mol/L, from three waters round each. Its record lists a doubt.", "ωB97M-V": 129.7, "PBE0-D3(BJ)": 106.3, "r²SCAN-D4": 75.1, "LC-ωPBE-D3(BJ)": 149.8, "ωB97M-V in C-PCM": 132.7}, {"member": "peracetic acid with HF, as an oxidant", "note": "Oxidation in one step. Its zero leaves out the coming together of C₂H₄O₃ and HF from a dilute bath, whose free energy is +7 kJ/mol by ωB97M-V at 1 mol/L, from three waters round each. Its record lists a doubt.", "ωB97M-V": 130.7, "PBE0-D3(BJ)": 100.0, "r²SCAN-D4": 68.5, "LC-ωPBE-D3(BJ)": 148.2, "ωB97M-V in C-PCM": 136.1}, {"member": "H₂SO₅, as an oxidant", "note": "Oxidation in one step. Its zero leaves out the coming together of HSO₅⁻ and H₃O⁺ from a dilute bath, whose free energy is +20 kJ/mol by ωB97M-V at 1 mol/L, from three waters round each. Its record lists a doubt.", "ωB97M-V": 133.3, "PBE0-D3(BJ)": 103.5, "r²SCAN-D4": 73.7, "LC-ωPBE-D3(BJ)": 150.6, "ωB97M-V in C-PCM": 148.6}, {"member": "ClO⁻, as an oxidant", "note": "Oxidation in one step. Its record lists a doubt.", "ωB97M-V": 133.1, "PBE0-D3(BJ)": 104.9, "r²SCAN-D4": 77.5, "LC-ωPBE-D3(BJ)": 158.3, "CCSD(T)": 120.5, "ωB97M-V in C-PCM": 134.1}]}, {"quantity": "the path's highest free energy above the separate reactants at 25 °C, in kJ/mol", "methods_and_checks": ["Each cluster is a free molecule, whose name gives the bond that breaks after a dash, or as atoms 1 and 2 of its SMILES, and one step's rate isn't a film's etch rate. The functionals' values are def2-TZVPD single points by PySCF 2.15.1, in SMD water unless another continuum is named, on B3LYP-D4's structures, which a learned potential proposed, and with B3LYP-D4's vibrations. Any CCSD(T) is Psi4 1.11's DLPNO, with MP2's correction to the basis limit and ωB97M-V's solvation. The separate reactants are the cluster alone, and the etchant with its waters, each at 1 mol/L but for water, which is pure. Every method's barrier is along the path whose top is the lowest found by ωB97M-V, though it may start from a minimum beside that path, and every method's highest free energy is on that same path, which needn't be the lowest by the other methods. These calculations missed their check against measurements. ωB97M-V's barriers are 13 kJ/mol (17%) off on average for molecules in water, and order 49 of 53 clearly different pairs rightly, but its differences are about as far off as the measured ones are large. Against films' etch rates it's 27 kJ/mol (30%) off for Si, Ge and their compounds, and 44 (54%) too low for metals' oxides. It orders only 24 of 35 clear pairs of films rightly, and wrongly makes nitride faster than silica in dilute HF, and Ge slower than Si in H₂O₂.", {"for": ["OH⁻", "H₃O⁺ (hydrolysis)", "water, helped by H₃PO₄", "water, helped by NH₃", "OH⁻ with N(CH₃)₄⁺"], "about": "Water's own path also runs in such a bath, so a barrier above water's doesn't mean that this etchant slows the step."}, {"for": ["HF with H₃O⁺", "F⁻ with NH₄⁺", "HF₂⁻ with NH₄⁺", "OH⁻ with N(CH₃)₄⁺", "H₂O₂ with HF, as an oxidant", "H₂O₂ with F⁻, as an oxidant", "H₂O₂ with NH₃, as an oxidant", "H₂O₂ with HCl, as an oxidant", "peracetic acid with HF, as an oxidant", "H₂SO₅, as an oxidant"], "about": "The etchant's parts start together, and the cost of bringing them together from a dilute bath is left out."}, {"for": ["H₂O₂, as an oxidant", "HO₂⁻, as an oxidant", "peracetic acid, as an oxidant", "H₂O₂ with HF, as an oxidant", "H₂O₂ with F⁻, as an oxidant", "H₂O₂ with NH₃, as an oxidant", "H₂O₂ with HCl, as an oxidant", "peracetic acid with HF, as an oxidant", "H₂SO₅, as an oxidant"], "about": "In our oxidations by peroxides, ωB97M-V is on average 14 kJ/mol (about 12% of the barrier) above CCSD(T) at 100 highest saddles whose O–O is over 1.7 Å, by up to 49, but on average level with it at 292 shorter ones. So a barrier with a long O–O is probably too high, and its choice between two mechanisms with unlike O–O lengths is unreliable."}, {"for": ["H₂O₂, as an oxidant", "HO₂⁻, as an oxidant", "peracetic acid, as an oxidant", "H₂O₂ with HF, as an oxidant", "H₂O₂ with F⁻, as an oxidant", "H₂O₂ with NH₃, as an oxidant", "H₂O₂ with HCl, as an oxidant", "peracetic acid with HF, as an oxidant", "H₂SO₅, as an oxidant", "ClO⁻, as an oxidant"], "about": "The products' complex is the lowest oxidised form that was found, which may lie further steps beyond the last saddle."}, {"for": ["ClO⁻, as an oxidant"], "about": "The search sought only the transfer of the oxidant's O, and not of its Cl, which may be much faster."}], "members": [{"member": "water", "ωB97M-V": 188.9, "PBE0-D3(BJ)": 177.4, "r²SCAN-D4": 168.0, "LC-ωPBE-D3(BJ)": 189.5, "CCSD(T)": 210.8, "ωB97M-V in C-PCM": 200.5}, {"member": "OH⁻", "ωB97M-V": 120.5, "PBE0-D3(BJ)": 121.8, "r²SCAN-D4": 119.2, "LC-ωPBE-D3(BJ)": 127.3, "CCSD(T)": 132.9}, {"member": "H₃O⁺ (hydrolysis)", "ωB97M-V": 147.9, "PBE0-D3(BJ)": 143.4, "r²SCAN-D4": 135.5, "LC-ωPBE-D3(BJ)": 154.2, "CCSD(T)": 157.5, "ωB97M-V in C-PCM": 148.7}, {"member": "HF", "ωB97M-V": 146.3, "PBE0-D3(BJ)": 141.8, "r²SCAN-D4": 130.1, "LC-ωPBE-D3(BJ)": 149.0, "CCSD(T)": 167.0, "ωB97M-V in C-PCM": 155.1}, {"member": "F⁻", "ωB97M-V": 169.9, "PBE0-D3(BJ)": 161.8, "r²SCAN-D4": 151.9, "LC-ωPBE-D3(BJ)": 174.5, "CCSD(T)": 186.1, "ωB97M-V in C-PCM": 166.2}, {"member": "HF₂⁻", "ωB97M-V": 139.3, "PBE0-D3(BJ)": 134.3, "r²SCAN-D4": 123.6, "LC-ωPBE-D3(BJ)": 145.9, "CCSD(T)": 159.9, "ωB97M-V in C-PCM": 137.3}, {"member": "HF with H₃O⁺", "ωB97M-V": 135.1, "PBE0-D3(BJ)": 130.8, "r²SCAN-D4": 122.2, "LC-ωPBE-D3(BJ)": 138.5, "CCSD(T)": 148.9, "ωB97M-V in C-PCM": 142.9}, {"member": "F⁻ with NH₄⁺", "ωB97M-V": 156.2, "PBE0-D3(BJ)": 148.7, "r²SCAN-D4": 139.9, "LC-ωPBE-D3(BJ)": 164.8, "CCSD(T)": 170.0, "ωB97M-V in C-PCM": 152.8}, {"member": "HF₂⁻ with NH₄⁺", "ωB97M-V": 131.4, "PBE0-D3(BJ)": 127.4, "r²SCAN-D4": 119.7, "LC-ωPBE-D3(BJ)": 135.4, "ωB97M-V in C-PCM": 134.2}, {"member": "water, helped by H₃PO₄", "ωB97M-V": 156.4, "PBE0-D3(BJ)": 148.6, "r²SCAN-D4": 140.7, "LC-ωPBE-D3(BJ)": 157.6, "ωB97M-V in C-PCM": 168.4}, {"member": "water, helped by NH₃", "ωB97M-V": 146.8, "PBE0-D3(BJ)": 136.2, "r²SCAN-D4": 128.4, "LC-ωPBE-D3(BJ)": 145.2, "ωB97M-V in C-PCM": 156.2}, {"member": "OH⁻ with N(CH₃)₄⁺", "ωB97M-V": 115.4, "PBE0-D3(BJ)": 118.7, "LC-ωPBE-D3(BJ)": 119.3, "ωB97M-V in C-PCM": 126.3}, {"member": "NH₂O⁻", "ωB97M-V": 130.8, "PBE0-D3(BJ)": 125.3, "r²SCAN-D4": 116.9, "LC-ωPBE-D3(BJ)": 135.5, "CCSD(T)": 146.1, "ωB97M-V in C-PCM": 128.8}, {"member": "H₂O₂, as an oxidant", "ωB97M-V": 168.8, "PBE0-D3(BJ)": 131.5, "r²SCAN-D4": 92.1, "LC-ωPBE-D3(BJ)": 191.9, "CCSD(T)": 139.7, "ωB97M-V in C-PCM": 175.1}, {"member": "HO₂⁻, as an oxidant", "ωB97M-V": 151.1, "PBE0-D3(BJ)": 125.3, "r²SCAN-D4": 93.8, "LC-ωPBE-D3(BJ)": 176.4, "CCSD(T)": 126.7, "ωB97M-V in C-PCM": 158.6}, {"member": "peracetic acid, as an oxidant", "ωB97M-V": 133.9, "PBE0-D3(BJ)": 105.1, "r²SCAN-D4": 71.0, "LC-ωPBE-D3(BJ)": 154.2, "ωB97M-V in C-PCM": 140.7}, {"member": "H₂O₂ with HF, as an oxidant", "ωB97M-V": 152.7, "PBE0-D3(BJ)": 120.7, "r²SCAN-D4": 84.4, "LC-ωPBE-D3(BJ)": 171.5, "ωB97M-V in C-PCM": 161.2}, {"member": "H₂O₂ with F⁻, as an oxidant", "ωB97M-V": 181.8, "PBE0-D3(BJ)": 147.2, "r²SCAN-D4": 105.8, "LC-ωPBE-D3(BJ)": 209.4, "ωB97M-V in C-PCM": 182.0}, {"member": "H₂O₂ with NH₃, as an oxidant", "ωB97M-V": 159.9, "PBE0-D3(BJ)": 132.9, "r²SCAN-D4": 96.7, "LC-ωPBE-D3(BJ)": 181.5, "ωB97M-V in C-PCM": 170.5}, {"member": "H₂O₂ with HCl, as an oxidant", "ωB97M-V": 129.7, "PBE0-D3(BJ)": 106.3, "r²SCAN-D4": 75.1, "LC-ωPBE-D3(BJ)": 149.8, "ωB97M-V in C-PCM": 132.7}, {"member": "peracetic acid with HF, as an oxidant", "ωB97M-V": 130.7, "PBE0-D3(BJ)": 100.0, "r²SCAN-D4": 68.5, "LC-ωPBE-D3(BJ)": 148.2, "ωB97M-V in C-PCM": 136.1}, {"member": "H₂SO₅, as an oxidant", "ωB97M-V": 133.3, "PBE0-D3(BJ)": 103.5, "r²SCAN-D4": 73.7, "LC-ωPBE-D3(BJ)": 150.6, "ωB97M-V in C-PCM": 148.6}, {"member": "ClO⁻, as an oxidant", "ωB97M-V": 133.1, "PBE0-D3(BJ)": 104.9, "r²SCAN-D4": 77.5, "LC-ωPBE-D3(BJ)": 158.3, "CCSD(T)": 120.5, "ωB97M-V in C-PCM": 134.1}]}, {"quantity": "the free energy of the whole reaction with the neutral reagent, between separate molecules with no explicit water at 25 °C, in kJ/mol", "methods_and_checks": ["Each cluster is a free molecule, whose name gives the bond that breaks after a dash, or as atoms 1 and 2 of its SMILES, and one step's rate isn't a film's etch rate. The functionals' values are def2-TZVPD single points by PySCF 2.15.1, in SMD water unless another continuum is named, on B3LYP-D4's structures, which a learned potential proposed, and with B3LYP-D4's vibrations. Any CCSD(T) is Psi4 1.11's DLPNO, with MP2's correction to the basis limit and ωB97M-V's solvation. The separate reactants are the cluster alone, and the etchant with its waters, each at 1 mol/L but for water, which is pure.", "Against eight measured equilibria, ωB97M-V's net reactions are 28 kJ/mol (109%) too favourable for the four in which HF replaces a borate's OH, and 6 (47%) off on average for the rest.", {"for": ["HF"], "about": "Against the NBS tables (Wagman et al., J. Phys. Chem. Ref. Data 11, Suppl. 2, 1982), ωB97M-V in SMD hydrates a lone HF 14 kJ/mol (43%) too weakly, and a water 4 kJ/mol (16%) too strongly, which by itself makes the side with HF too high."}], "members": [{"member": "water", "ωB97M-V": 6.1, "PBE0-D3(BJ)": 12.2, "r²SCAN-D4": 2.9, "LC-ωPBE-D3(BJ)": 10.1, "CCSD(T)": 9.8, "ωB97M-V in C-PCM": 3.0}, {"member": "HF", "ωB97M-V": -25.3, "PBE0-D3(BJ)": -16.9, "r²SCAN-D4": -29.1, "LC-ωPBE-D3(BJ)": -20.6, "CCSD(T)": -17.2, "ωB97M-V in C-PCM": -25.4}, {"member": "H₂O₂, as an oxidant", "ωB97M-V": -351.4, "PBE0-D3(BJ)": -346.1, "r²SCAN-D4": -346.3, "LC-ωPBE-D3(BJ)": -351.9, "CCSD(T)": -360.5, "ωB97M-V in C-PCM": -344.6}, {"member": "peracetic acid, as an oxidant", "ωB97M-V": -354.8, "PBE0-D3(BJ)": -347.1, "r²SCAN-D4": -340.2, "LC-ωPBE-D3(BJ)": -356.3, "CCSD(T)": -361.1, "ωB97M-V in C-PCM": -346.0}, {"member": "H₂SO₅, as an oxidant", "ωB97M-V": -373.6, "PBE0-D3(BJ)": -368.1, "r²SCAN-D4": -360.9, "LC-ωPBE-D3(BJ)": -377.6, "CCSD(T)": -380.3, "ωB97M-V in C-PCM": -365.8}], "agreement": {"margin": 4.0, "all methods": {"on_each_member's_sign": {"agree": 4, "disagree": 0, "too_close_to_tell": 1}, "on_each_pair's_order": {"agree": 9, "disagree": 1}}, "PBE0-D3(BJ) against ωB97M-V": {"on_each_member's_sign": {"agree": 5, "disagree": 0}, "on_each_pair's_order": {"agree": 9, "disagree": 0, "too_close_to_tell": 1}, "mean_difference": 6.6, "mean_absolute_difference_as_percent_of_the_mean_size": 3.0, "mean_absolute_difference_in_changes_between_members_as_percent_of_their_mean_size": 0.8}, "r²SCAN-D4 against ωB97M-V": {"on_each_member's_sign": {"agree": 4, "disagree": 0, "too_close_to_tell": 1}, "on_each_pair's_order": {"agree": 9, "disagree": 0, "too_close_to_tell": 1}, "mean_difference": 5.08, "mean_absolute_difference_as_percent_of_the_mean_size": 3.5, "mean_absolute_difference_in_changes_between_members_as_percent_of_their_mean_size": 4.8}, "LC-ωPBE-D3(BJ) against ωB97M-V": {"on_each_member's_sign": {"agree": 5, "disagree": 0}, "on_each_pair's_order": {"agree": 9, "disagree": 0, "too_close_to_tell": 1}, "mean_difference": 0.54, "mean_absolute_difference_as_percent_of_the_mean_size": 1.3, "mean_absolute_difference_in_changes_between_members_as_percent_of_their_mean_size": 2.1}, "CCSD(T) against ωB97M-V": {"on_each_member's_sign": {"agree": 5, "disagree": 0}, "on_each_pair's_order": {"agree": 9, "disagree": 0, "too_close_to_tell": 1}, "mean_difference": -2.06, "mean_absolute_difference_as_percent_of_the_mean_size": 3.1, "mean_absolute_difference_in_changes_between_members_as_percent_of_their_mean_size": 4.1}, "ωB97M-V in C-PCM against ωB97M-V": {"on_each_member's_sign": {"agree": 4, "disagree": 0, "too_close_to_tell": 1}, "on_each_pair's_order": {"agree": 9, "disagree": 0, "too_close_to_tell": 1}, "mean_difference": 4.04, "mean_absolute_difference_as_percent_of_the_mean_size": 2.4, "mean_absolute_difference_in_changes_between_members_as_percent_of_their_mean_size": 2.9}}}]}